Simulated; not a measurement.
{"formula": "Ba2CrO3F", "space_group": "P4/nmm", "property": "surface energy and band edges", "of": {"face": "(0 0 1)", "termination": "F, with Ba at 0.53 Å beneath it as cut"}, "method": {"name": "r²SCAN+U (U = 1 eV on Cr) on a slab, with HSE06 for the band edges that are marked so", "program": "dft", "known_error": "Magnets with a gap are untested, and on ten faces of other crystals ionisation energies were on average 0.8 eV too low in r²SCAN and 0.4 eV off in HSE06, and up to 1.7 and 1.1 too low. No slab in those tests had a U."}, "notes": ["The slab was started in the crystal's magnetic order, and no other was tried at the face.", "The moments are sizes, for each element's outermost atoms, however deep those lie. Each is within a sphere whose radius is about 0.4 of its atom's shortest bond, so a change in that bond at the face changes the value by that alone.", "The cut breaks 12.5 Ba–F (2.82 Å) bonds per nm², for the two new faces together.", "With a U, the d or f electrons at a face may have several states, and no other was sought.", "The slab is bare and stoichiometric. A learned potential (PET-OMat) chose its cut and starting positions, from which r²SCAN+U relaxed it, with its middle held. A reconstruction may have been missed.", "The remaining notes are on the crystal's structure and ground state.", "In our tests on oxides, the gap in r²SCAN with a U missed measured ones by 0.5 eV on average, and was about as often too wide as too narrow.", "r²SCAN+U can choose the wrong magnetic order, or give one to a crystal that really has none."], "values": {"surface_energy_J_per_m2": 0.26, "ionisation_energy_eV": 2.16, "electron_affinity_eV": -0.49, "ionisation_energy_hse06_eV": 2.93, "electron_affinity_hse06_eV": -1.04, "tensile_surface_stress_averaged_over_directions_N_per_m": 0.5, "outer_atoms_move_out_from_slab_middle_A": {"F": -0.12}, "moment_within_spheres_of_topmost_atoms_μB": {"Cr": 2.31}, "their_moment_within_spheres_in_the_crystal_μB": {"Cr": 2.3}}, "structure": {"origin_choice": 2, "cell": {"a": 3.995, "c": 13.628}, "sites": [["Ba", "2c", 0.25, 0.25, 0.1043], ["Ba", "2c", 0.25, 0.25, 0.3772], ["Cr", "2c", 0.25, 0.25, 0.7657], ["O", "2c", 0.25, 0.25, 0.9049], ["O", "4f", 0.75, 0.25, 0.2511], ["F", "2c", 0.25, 0.25, 0.5839]], "relaxed_in": "r²SCAN+U (U = 1 eV on Cr)", "starting_structure": "a calculated one from the Open Quantum Materials Database", "slab": {"atoms": 56, "thickness_A": 27.3, "surface_cell": {"a": 5.65, "b": 5.65, "gamma": 90.0}}}, "ground_state": {"method": "r²SCAN+U", "program": "dft", "energy_above_hull_meV_per_atom": 0, "magnetic_order": "antiferromagnetic"}, "notes_on_the_results": {"notes": ["The slab's lowest empty level lies 0.9 eV below the crystal's conduction band. It isn't counted as a state of the face, since it is bound by under 0.7 eV, if at all, and so probably spreads into the vacuum."]}, "run_times": {"this_property": ["The learned potential PET-OMat, first guess at the structure, which DFT may not use (28 atoms): 9 s on 4 vCPUs (AMD EPYC).", "The learned potential PET-OMat, screening and relaxations of candidate slabs, 2 runs: 80 s (at most 96 atoms, 5 faces) and 4.5 min (at most 200 atoms, 7 faces) on 16 vCPUs (AMD EPYC).", "r²SCAN+U relaxation in a fixed cell, 2 runs (9 k-points, spin-polarised, cell with vacuum): 13 s (56 atoms, 3 steps) and 20 s (28 atoms, 6 steps) on 16 vCPUs.", "r²SCAN+U single point, 2 runs (16 k-points, spin-polarised, cell with vacuum): 17 s (56 atoms) and 18 s (28 atoms) on 16 vCPUs.", "r²SCAN+U single point, 2 runs (28 atoms, spin-polarised): 38 s (9 k-points, cell with vacuum) and 49 s (32 k-points) on 4 vCPUs (Intel Xeon).", "r²SCAN+U single point with band energies (56 atoms, 16 k-points, bands at 28 k-points, spin-polarised, cell with vacuum): 2.1 min on 16 vCPUs (Intel Xeon).", "r²SCAN+U single point with band energies (28 atoms, 16 k-points, bands at 1 k-point, spin-polarised): 28 s on 4 vCPUs (Intel Xeon).", "HSE06 single point with band energies (28 atoms, 16 k-points, bands at 3 k-points, spin-polarised): 96 s on 16 vCPUs (Intel Xeon).", "HSE06 single point (28 atoms, 9 k-points, spin-polarised, cell with vacuum): 1.8 min on 16 vCPUs (Intel Xeon).", "Together these used 3.4 vCPU-hours."]}}